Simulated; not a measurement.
{"formula": "K2TbDyS4", "space_group": "P2/m", "property": "band gap", "method": {"name": "HSE06, without phonons or spin–orbit coupling", "program": "our DFT code", "known_error": "In our tests on six semiconductors with 4f electrons in the core, HSE06's gap was narrower than the measured one, mostly an edge of absorption, by 0.35 eV on average and by up to 0.6."}, "notes": ["Real 4f levels can lie within the gap, and absorb light below it.", "Coordinates of k are in the reciprocal axes of the conventional cell.", "The remaining notes are on the crystal's structure and ground state.", "Tb and Dy are calculated as trivalent, with their 4f electrons held in the core, so those moments and levels are left out. Their PAW files are pslibrary's, regenerated with an added f projector that was set by agreement with VASP."], "values": {"band_gap_eV": 3.2, "gap_type": "direct", "valence_top_at": "Γ", "conduction_bottom_at": "Γ", "least_direct_gap_eV": 3.2}, "structure": {"cell": {"a": 6.974, "b": 4.026, "c": 7.631, "beta": 107.74}, "sites": [["K", "1a", 0, 0, 0], ["K", "1e", 0.5, 0.5, 0], ["Tb", "1f", 0, 0.5, 0.5], ["Dy", "1g", 0.5, 0, 0.5], ["S", "2m", 0.2361, 0, 0.7049], ["S", "2n", 0.2663, 0.5, 0.2956]], "relaxed_in": "r²SCAN+rVV10", "starting_structure": "a calculated one from the Alexandria database"}, "ground_state": {"method": "r²SCAN+rVV10", "program": "our DFT code", "energy_above_hull_meV_per_atom": 0, "band_gap_eV": 2.6, "magnetic_order_without_4f_moments": "none"}, "notes_on_the_results": {"notes": ["The conduction bands are as low at the zone-boundary point k = (0.5, 0.5, −0.5), to within 0.01 eV."]}, "run_times": {"this_property": ["Our DFT code, HSE06 single point with band energies (8 atoms, 50 k-points, bands at 4 k-points): 3.1 min on 16 vCPUs (Intel Xeon)."]}}